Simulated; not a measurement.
{"formula": "K4Y3ThS8", "space_group": "R-3m", "property": "Bader charges", "method": {"name": "r²SCAN+rVV10, with Bader's analysis of the density", "program": "our DFT code", "known_error": "In our tests on over 100 crystals, our DFT code's and VASP's mean charges of an element differed by 0.01 e in the median, and by about 0.3 e at most, in perchlorates, where our DFT code's match a calculation with all the electrons."}, "notes": ["A Bader charge is not an oxidation state: in a salt it's usually smaller, and in an alloy it also counts how the atoms share the space.", "Our own script averages the atoms' charges, and gives any maximum of the density on a bond between two like atoms of a non-metal or metalloid to those atoms.", "Electrons between the atoms, as in an electride, count as an atom's unless the density has a maximum there.", "The values leave out spin–orbit coupling."], "values": {"mean_charges_e": {"K": 0.79, "Y": 1.98, "Th": 2.27, "S": -1.42}, "mean_basin_volumes_Å3": {"K": 20.5, "Y": 14.9, "Th": 21.4, "S": 33.0}}, "structure": {"cell": {"a": 8.088, "c": 21.84}, "sites": [["K", "3a", 0, 0, 0], ["K", "9e", 0.5, 0, 0], ["Y", "9d", 0.5, 0, 0.5], ["Th", "3b", 0, 0, 0.5], ["S", "6c", 0, 0, 0.2349], ["S", "18h", 0.165, 0.835, 0.097]], "relaxed_in": "r²SCAN+rVV10", "starting_structure": "a calculated one from the Alexandria database"}, "ground_state": {"method": "r²SCAN+rVV10", "program": "our DFT code", "energy_above_hull_meV_per_atom": 25, "magnetic_order": "none"}, "notes_on_the_results": {"notes": ["The remaining notes are on the crystal's structure and ground state.", "The ground state's Fermi level lies about 0.4 eV above a gap of about 2.7 eV, with 1 electron between them for every 16 atoms."]}, "run_times": {"this_property": ["Our DFT code, r²SCAN+rVV10 single point with Bader charges (16 atoms, 675 k-points): 29 s on 16 vCPUs (Intel Xeon)."]}}